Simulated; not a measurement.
{"formula": "Na2CeVF8", "space_group": "P2/m", "property": "orbital make-up of the electronic states", "method": {"name": "r²SCAN+U (U = 1 eV on Ce and 1 eV on V), with Löwdin's projections of the states", "program": "dft", "known_error": "We haven't tested it with a U on an f shell, and without a U another choice of orbitals often changes a share by 10 to 60% of itself, and typically moves a centre by 0.1 eV, or by 0.3 for an early metal's d and 0.7 for a metal's p."}, "notes": ["The DFT code projects the states on free atoms' orbitals, made orthogonal by Löwdin's method, and our own script averages over energy, so counts and shares are approximate.", "A shell's centre is the mean energy of the middle 80% of its filled states, over all its element's atoms, and its marks are the means around their 10% and 90% points. Its count includes its share of the bonds, so a formally empty shell has one too.", "What a shell has below the lowest energy that is counted, as in the 2s bands of N, O and F, is left out, so its count can be short.", "Energies are from the valence-band top, and states are counted down to −12 eV. A shell may have gaps between its marks, so its centre is a mean and needn't be a level. Weight in a distant band can pull a mark far out, and the centre too.", "The U lowers the filled states of the shell that it acts on and raises the empty ones, so these figures depend on its size.", "The shares of the highest filled and the lowest empty state are means over any states that are degenerate with them. Those within 0.3 eV can differ, since a flatter band nearby can outweigh that state.", "The rest of the states lies in shells that aren't named, such as most elements' outer s, or in no orbital, as between the atoms. Most metals' empty p shells aren't projected on, so their neighbours' counts and shares take in part of that weight.", "The d shell of Ce is wide enough to take in part of the neighbours' states, so its weight in the filled states can be too high.", "These states are calculated without spin–orbit coupling, which would split Ce 4f.", "The remaining notes are on the crystal's structure and ground state.", "In our tests on five chlorides and bromides, the gap in r²SCAN with a U was up to 1.5 eV too narrow. We have tested no fluoride, whose gap may be several eV too narrow.", "r²SCAN+U can choose the wrong magnetic order, or give one to a crystal that really has none."], "caution": "The crystal's structure or ground state is in some doubt; see the notes after the results.", "values": {"filled_shells": {"Ce 5d": {"electrons_per_atom": 0.9, "centre_eV": -6.13, "lower_mark_eV": -6.8, "upper_mark_eV": -4.9}, "Ce 4f": {"electrons_per_atom": 1.2, "centre_eV": -0.37, "lower_mark_eV": -4.5, "upper_mark_eV": 0.0}, "V 3d": {"electrons_per_atom": 2.9, "centre_eV": -3.28, "lower_mark_eV": -6.7, "upper_mark_eV": -1.0}, "F 2p": {"electrons_per_atom": 5.6, "centre_eV": -5.34, "lower_mark_eV": -6.6, "upper_mark_eV": -4.1}}, "shares_within_0.3_eV_of_the_valence_band_top_percent": {"Ce 4f": 99, "F 2p": 1}, "shares_within_0.3_eV_of_the_conduction_band_bottom_percent": {"V 3d": 89, "F 2p": 9, "the rest": 2}, "shares_of_the_highest_filled_state_percent": {"Ce 4f": 99, "F 2p": 1}, "shares_of_the_lowest_empty_state_percent": {"V 3d": 90, "F 2p": 7, "Ce 5d": 1, "the rest": 3}, "other_spins_edge_below_the_valence_band_top_eV": 3.84, "other_spins_edge_above_the_conduction_band_bottom_eV": 1.21, "top_and_bottom_have_opposite_spins": false}, "structure": {"cell": {"a": 4.198, "b": 7.168, "c": 5.367, "beta": 92.67}, "sites": [["Na", "2i", 0, 0.2706, 0], ["Ce", "1g", 0.5, 0, 0.5], ["V", "1h", 0.5, 0.5, 0.5], ["F", "2m", 0.0346, 0, 0.253], ["F", "2n", 0.1296, 0.5, 0.2819], ["F", "4o", 0.3973, 0.2823, 0.7186]], "relaxed_in": "r²SCAN+U (U = 1 eV on Ce and 1 eV on V)", "starting_structure": "a calculated one from the Alexandria database"}, "ground_state": {"method": "r²SCAN+U", "program": "dft", "energy_above_hull_meV_per_atom": 81, "magnetic_order": "ferromagnetic", "kind_of_order_is_decided_in_this_method": false}, "notes_on_the_results": {"notes": ["The remaining notes are on the crystal's structure and ground state.", "The magnetic order is undecided, since the lowest states are too close to rank with confidence.", "The electrons with a U may settle in several states, and this is the lowest that a search found in this cell."]}, "run_times": {"this_property": ["r²SCAN+U single point with density of states (12 atoms, 168 k-points, 1,144-point k-mesh for the density of states, spin-polarised): 80 s on 16 vCPUs (Intel Xeon)."]}}